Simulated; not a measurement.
{"material": "amorphous Si₃₂Se₆₈", "family": "selector and phase-change alloys", "design": {"base": "Se", "second": "Si", "second_percent": 32, "third": null, "third_percent": 0, "fourth": null, "fourth_percent": 0}, "nominal_atomic_percent": {"Se": 68.0, "Si": 32.0}, "method": "One cell of this glass, which learned potentials quenched from the melt and DFT then relaxed. One cell's values scatter about the glass's. The melts were cooled under a load, which was chosen to bring six trial glasses near their measured densities. So fast a quench leaves more disorder than a real glass has, and the composition may really crystallise or unmix. VASP then calculated the cells in r²SCAN+rVV10 at one k-point, without spin. A cell counts as relaxed if no force is over 0.15 eV/Å. A learned potential proposes how the ions follow a strain or a field, and directions in which it slides are pinned. That can leave one cell's modulus a fifth too high. The moduli are Voigt's averages, an upper bound. Neighbours are counted within 0.4 Å of the sum of their covalent radii but not across four-membered rings, and their means are over the atoms. The mean bond length averages each kind of bond's median. The formation energy is from the elements' crystals and molecules, whose runs had their own cutoff and k-meshes, with no correction. The electrons' responses are plain r²SCAN's. The spectrum is of independent electrons on a finer mesh, with the empty bands raised by HSE06's shift. Tauc's line is fitted where α is 100,000 to 400,000 per cm. The index is at 1550 nm, from that spectrum alone. The index leaves out the defects' absorption, below the Tauc gap or under 0.25 eV in r²SCAN. A nearly gapless cell's index can be a fifth from the others'.", "check_against_measurements": {"summary": "Against measurements on chalcogenide films and glasses, this method's mean error, and its root-mean-square error in a change, were: density 3% low and 4% (32 cases, and 1 with no value); Young's modulus 14% low and 20% (32 cases); index 7% high and 11% (18 cases); dielectric constant κ 4% high and 24% (8 cases, and 2 with no value); Tauc gap 22% low and 29% (27 cases). Over amorphous materials of all sorts, they were 1% high and 2% for 50 bond lengths, and 1% high and 13% for 53 coordination numbers. Between like materials the Tauc gap did no better than predicting no change. There were too few cases to judge dielectric constant κ. No formation energy or thermal conductivity was compared.", "properties": {"density": {"bar": "met", "least_change_taken_as_resolved": "10%"}, "Young's modulus": {"bar": "missed, with an error in a change of 20%, against a bar of 13% and 44% for predicting no change", "least_change_taken_as_resolved": "22%"}, "refractive index": {"bar": "missed, with an error in a change of 11%, against a bar of 3.5% and 22% for predicting no change", "least_change_taken_as_resolved": "13%"}, "mean bond length": {"bar": "missed, with an error in a change of 2.7% among films, against a bar of 2% and 22% for predicting no change", "least_change_taken_as_resolved": "4%"}, "mean coordination number": {"bar": "missed, with an error in a change of 13% (15% among films), against a bar of 10% and 69% for predicting no change", "least_change_taken_as_resolved": "17%"}}, "failed": {"Tauc gap, between like materials": "an error in a change of 29%, against a bar of 9% and 24% for predicting no change"}}, "atoms_in_the_cell": {"Se": 68, "Si": 32}, "density_g_per_cm3": 3.39, "youngs_modulus_gpa": 13.625, "mean_coordination": 2.64, "mean_bond_length_angstrom": 2.294, "formation_energy_ev_per_atom": -0.393, "static_dielectric_constant": 5.881, "refractive_index": 2.121, "tauc_gap_ev": 2.644, "bulk_modulus_gpa": 11.154, "shear_modulus_gpa": 5.255, "electronic_dielectric_constant": 4.637, "hse06_gap_between_levels_at_gamma_ev": 2.427, "failures": [], "structure_from_the_learned_potential": {"cubic_cell_side_angstrom": 14.574, "positions_angstrom": {"Se": [[3.057, 7.933, 11.925], [14.077, 7.458, 11.231], [1.9, 0.728, 3.012], [11.639, 11.781, 4.152], [6.29, 13.04, 7.867], [10.875, 2.246, 0.798], [4.684, 6.096, 2.226], [8.073, 10.737, 12.894], [7.273, 7.997, 10.779], [4.972, 2.982, 4.167], [4.337, 13.579, 10.808], [10.861, 0.04, 12.246], [11.587, 6.854, 7.12], [8.111, 11.203, 5.363], [0.866, 6.208, 14.53], [5.741, 8.749, 4.417], [0.89, 0.407, 10.236], [7.709, 1.877, 7.099], [10.695, 10.392, 7.655], [13.638, 8.516, 4.472], [7.3, 1.075, 10.688], [3.048, 14.253, 14.123], [4.186, 1.543, 8.391], [9.845, 8.425, 4.432], [6.448, 8.081, 14.529], [8.634, 2.098, 3.796], [10.913, 12.937, 0.725], [9.818, 13.975, 8.359], [0.167, 2.259, 0.116], [9.985, 8.373, 1.186], [2.857, 9.013, 1.975], [10.787, 6.356, 10.372], [5.406, 0.052, 2.511], [2.159, 9.343, 5.681], [6.563, 4.609, 12.541], [12.125, 9.499, 0.991], [10.641, 2.6, 9.65], [12.131, 10.993, 12.112], [13.083, 12.85, 8.583], [13.715, 4.251, 9.279], [12.575, 4.324, 12.846], [4.382, 10.98, 13.385], [1.612, 4.277, 11.766], [8.391, 13.5, 4.808], [11.696, 5.483, 3.349], [4.037, 11.92, 4.249], [3.965, 2.895, 0.54], [2.246, 12.834, 7.799], [13.333, 2.061, 3.546], [7.824, 4.83, 8.998], [10.02, 7.513, 13.539], [6.894, 11.341, 1.772], [4.707, 8.747, 8.474], [7.906, 0.538, 0.218], [1.634, 7.073, 8.423], [1.18, 11.14, 10.806], [14.515, 4.967, 5.831], [4.491, 5.275, 9.8], [11.514, 3.226, 6.369], [7.491, 4.176, 1.307], [0.068, 11.641, 2.719], [1.606, 4.481, 2.997], [13.003, 10.547, 7.909], [7.451, 5.599, 4.802], [8.86, 3.964, 12.573], [14.225, 13.419, 13.542], [0.557, 9.724, 14.019], [3.846, 5.852, 5.947]], "Si": [[5.371, 6.505, 4.386], [3.675, 9.694, 4.015], [12.841, 5.564, 10.951], [8.012, 8.454, 12.925], [11.994, 12.936, 13.302], [1.311, 6.496, 12.291], [14.344, 11.369, 12.591], [5.703, 0.101, 9.368], [10.134, 0.31, 14.388], [3.802, 4.026, 2.507], [2.899, 14.468, 9.273], [3.232, 7.817, 6.965], [8.714, 2.257, 1.491], [8.84, 1.339, 9.03], [7.069, 3.749, 3.518], [12.827, 3.967, 4.661], [10.286, 10.463, 5.388], [6.555, 5.808, 10.622], [12.767, 4.893, 7.302], [1.578, 10.795, 1.2], [8.029, 14.186, 6.951], [12.883, 10.156, 3.07], [0.188, 4.242, 13.572], [9.527, 4.426, 10.42], [11.774, 7.235, 4.842], [3.555, 0.831, 1.433], [3.382, 12.181, 0.477], [3.469, 7.308, 9.754], [6.35, 10.366, 14.363], [4.944, 12.424, 2.212], [0.657, 2.518, 2.358], [0.611, 12.865, 9.393]]}}, "structure_relaxed_by_dft": {"cubic_cell_side_angstrom": 14.534, "positions_angstrom": {"Se": [[3.047, 7.91, 11.92], [14.029, 7.458, 11.223], [1.922, 0.723, 2.998], [11.759, 11.697, 4.323], [6.409, 12.892, 7.878], [10.844, 2.426, 0.85], [4.6, 6.128, 2.2], [8.04, 10.693, 12.823], [7.194, 7.931, 10.795], [4.903, 3.033, 4.18], [4.343, 13.443, 10.749], [10.942, 0.182, 12.269], [11.576, 6.853, 7.108], [8.095, 11.174, 5.232], [0.852, 6.183, 14.529], [5.688, 8.772, 4.384], [0.872, 0.292, 10.036], [7.675, 1.84, 7.113], [10.514, 10.339, 7.686], [13.684, 8.365, 4.327], [7.317, 0.97, 10.692], [3.111, 14.248, 14.046], [4.233, 1.41, 8.299], [9.879, 8.396, 4.374], [6.425, 8.052, 14.528], [8.592, 2.179, 3.838], [11.032, 13.055, 0.806], [9.902, 13.971, 8.309], [0.1, 2.243, 0.146], [10.0, 8.316, 1.213], [2.866, 9.034, 1.933], [10.75, 6.356, 10.342], [5.403, 0.106, 2.52], [2.125, 9.428, 5.675], [6.455, 4.442, 12.416], [12.05, 9.6, 0.997], [10.619, 2.628, 9.629], [12.071, 11.047, 12.097], [13.079, 12.59, 8.337], [13.703, 4.261, 9.271], [12.525, 4.295, 12.811], [4.355, 10.929, 13.346], [1.62, 4.257, 11.774], [8.42, 13.473, 4.762], [11.61, 5.398, 3.357], [4.031, 11.948, 4.221], [3.937, 2.933, 0.519], [2.314, 12.633, 7.715], [13.313, 1.98, 3.62], [7.782, 4.838, 8.945], [10.003, 7.463, 13.52], [6.892, 11.35, 1.735], [4.644, 8.783, 8.476], [7.96, 0.576, 0.27], [1.557, 7.142, 8.411], [1.146, 11.009, 10.706], [14.463, 4.912, 5.82], [4.408, 5.262, 9.73], [11.447, 3.191, 6.409], [7.423, 4.236, 1.33], [0.095, 11.616, 2.722], [1.549, 4.463, 3.0], [12.82, 10.218, 8.046], [7.364, 5.658, 4.816], [8.785, 3.997, 12.542], [14.294, 13.392, 13.44], [0.562, 9.706, 13.956], [3.74, 5.915, 5.924]], "Si": [[5.281, 6.536, 4.367], [3.632, 9.728, 3.989], [12.798, 5.559, 10.931], [7.993, 8.403, 12.92], [12.038, 12.996, 13.295], [1.299, 6.481, 12.287], [14.309, 11.331, 12.506], [5.743, 14.533, 9.341], [10.202, 0.442, 14.415], [3.747, 4.048, 2.495], [2.922, 14.299, 9.167], [3.162, 7.88, 6.955], [8.685, 2.342, 1.537], [8.844, 1.321, 9.031], [7.009, 3.806, 3.536], [12.748, 3.902, 4.679], [10.263, 10.409, 5.407], [6.473, 5.753, 10.581], [12.726, 4.874, 7.304], [1.567, 10.803, 1.164], [8.079, 14.119, 6.931], [12.885, 10.103, 3.07], [0.168, 4.226, 13.559], [9.469, 4.436, 10.387], [11.786, 7.186, 4.814], [3.561, 0.864, 1.408], [3.382, 12.175, 0.452], [3.417, 7.315, 9.736], [6.339, 10.333, 14.309], [4.948, 12.434, 2.182], [0.623, 2.484, 2.376], [0.606, 12.691, 9.231]]}}, "run_times": ["melt and quench on a learned NEP in LAMMPS, and an anneal on PET-MAD-S 1.6, 6 runs (100 atoms): 997 to 1,297 s each on 4 vCPUs (AMD EPYC).", "r²SCAN+rVV10 relaxation in VASP, 6 runs (100 atoms): 373 to 9,435 s each on 16 vCPUs (AMD EPYC, Intel Xeon).", "r²SCAN response to a field in VASP, 4 runs (100 atoms): 891 to 1,786 s each on 16 vCPUs (AMD EPYC, Intel Xeon).", "r²SCAN+rVV10 force constants in VASP, 4 runs (100 atoms): 722 to 1,185 s each on 16 vCPUs (AMD EPYC).", "r²SCAN+rVV10 elastic constants in VASP, 5 runs (100 atoms): 639 to 1,347 s each on 16 vCPUs (AMD EPYC, Intel Xeon).", "HSE06 levels in VASP, 4 runs (100 atoms): 128 to 251 s each on 16 vCPUs (AMD EPYC, Intel Xeon).", "r²SCAN optical spectrum in VASP, 4 runs (100 atoms): 441 to 1,116 s each on 16 vCPUs (AMD EPYC, Intel Xeon).", "r²SCAN+rVV10 elastic constants in VASP, with no result: 4,068 s on 16 vCPUs (AMD EPYC)."]}